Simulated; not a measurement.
{"formula": "CuPtSbS2", "space_group": "Cmc2_1", "property": "orbital make-up of the electronic states", "method": {"name": "r²SCAN, with Löwdin's projections of the states", "program": "our DFT code", "known_error": "In our tests on 61 crystals, our DFT code and VASP agreed within 0.05 eV on a centre and 1 point on a share nine times in ten, but another choice of orbitals often changes a share by 10 to 60% of itself, and typically moves a centre by 0.1 eV, or by 0.3 for an early metal's d and 0.7 for a metal's p."}, "notes": ["Our DFT code projects the states on free atoms' orbitals, made orthogonal by Löwdin's method, and our own script averages over energy, so counts and shares are approximate.", "A shell's centre is the mean energy of the middle 80% of its filled states, over all its element's atoms, and its marks are the means around their 10% and 90% points. Its count includes its share of the bonds, so a formally empty shell has one too.", "Energies are from the Fermi level, and states are counted down to −12 eV, or −17 for Sb 5s, Sb 5p and S 3p. A shell may have gaps between its marks, so its centre is a mean and needn't be a level. Weight in a distant band can pull a mark far out, and the centre too.", "Densities of states are of both spins, and are converged to about 5%, except beside narrow peaks and in dips. Those at the Fermi level are averaged over about 0.1 eV, so beside a steep edge they take in its tail.", "The rest of the states lies in shells that aren't named, such as most elements' outer s, or in no orbital, as between the atoms. Most metals' empty p shells aren't projected on, so their neighbours' counts and shares take in part of that weight.", "These states are calculated without spin–orbit coupling, which would split Pt 5d and Sb 5p.", "The remaining notes are on the crystal's structure and ground state.", "r²SCAN puts Cu's and Ag's filled d levels too high, so such a compound's gap is typically 0.6 to 1.1 eV too narrow, and can close."], "values": {"filled_shells": {"Cu 3d": {"electrons_per_atom": 9.7, "centre_eV": -2.23, "lower_mark_eV": -4.0, "upper_mark_eV": -1.0}, "Pt 5d": {"electrons_per_atom": 8.7, "centre_eV": -4.61, "lower_mark_eV": -6.5, "upper_mark_eV": -2.8}, "Sb 5s": {"electrons_per_atom": 1.6, "centre_eV": -10.32, "lower_mark_eV": -13.3, "upper_mark_eV": -4.5}, "Sb 5p": {"electrons_per_atom": 2.9, "centre_eV": -4.84, "lower_mark_eV": null, "upper_mark_eV": -1.7}, "S 3p": {"electrons_per_atom": 4.7, "centre_eV": -4.19, "lower_mark_eV": -6.6, "upper_mark_eV": -1.0}}, "states_at_the_fermi_level_per_eV_per_atom": 0.066, "mean_states_per_eV_per_atom_in_ranges_from_the_fermi_level": {"−1.5 to 0 eV": 0.56, "−0.3 to 0 eV": 0.19, "0 to 0.3 eV": 0.18, "0 to 1.5 eV": 0.27}, "shares_at_the_fermi_level_percent": {"S 3p": 40, "Cu 3d": 23, "Pt 5d": 17, "Sb 5p": 7, "Sb 5s": 6, "the rest": 7}, "states_at_the_fermi_level_per_eV_per_atom_of_its_element": {"Cu 3d": 0.077, "Pt 5d": 0.055, "Sb 5s": 0.019, "Sb 5p": 0.023, "S 3p": 0.067}}, "structure": {"cell": {"a": 3.895, "b": 16.112, "c": 6.098}, "sites": [["Cu", "4a", 0, 0.0511, 0], ["Pt", "4a", 0, 0.3305, 0.012], ["Sb", "4a", 0, 0.2674, 0.4019], ["S", "4a", 0, 0.0792, 0.6331], ["S", "4a", 0, 0.3902, 0.6425]], "relaxed_in": "r²SCAN", "starting_structure": "a calculated one, made by putting other elements into a structure from the Materials Project or the Crystallography Open Database and relaxing it with the learned potential PET-OMat"}, "ground_state": {"method": "r²SCAN", "program": "our DFT code", "energy_above_hull_meV_per_atom": 0, "magnetic_order": "none"}, "notes_on_the_results": {"notes": ["Part of Sb 5p lies far down, among the s bands, which pull its lower mark down to −9.1 eV, so that isn't given as a value.", "Within 1.5 eV of the Fermi level the density of states, per eV and atom and averaged over about 0.1 eV, is highest (0.99) at the lower end of that range. Within 1.5 eV of the Fermi level it is lowest (0.055) at +0.05 eV."]}, "run_times": {"this_property": ["Our DFT code, r²SCAN single point with density of states (10 atoms, 486 k-points, 3,179-point k-mesh for the density of states): 76 s on 16 vCPUs (AMD EPYC)."]}}